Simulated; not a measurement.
{"formula": "HfAgIn", "space_group": "Cmcm", "property": "Bader charges", "method": {"name": "r²SCAN, with Bader's analysis of the density", "program": "our DFT code", "known_error": "In our tests on over 100 crystals, our DFT code's and VASP's mean charges of an element differed by 0.01 e in the median, and by about 0.3 e at most, in perchlorates, where our DFT code's match a calculation with all the electrons."}, "notes": ["A Bader charge is not an oxidation state: in a salt it's usually smaller, and in an alloy it also counts how the atoms share the space.", "Our own script averages the atoms' charges, and gives any maximum of the density on a bond between two like atoms of a non-metal or metalloid to those atoms.", "Electrons between the atoms, as in an electride, count as an atom's unless the density has a maximum there.", "The values leave out spin–orbit coupling."], "values": {"mean_charges_e": {"Hf": 1.07, "Ag": -0.68, "In": -0.39}, "mean_basin_volumes_Å3": {"Hf": 17.4, "Ag": 20.3, "In": 22.0}}, "structure": {"cell": {"a": 4.388, "b": 12.535, "c": 4.345}, "sites": [["Hf", "4c", 0, 0.0889, 0.25], ["Ag", "4c", 0, 0.7468, 0.25], ["In", "4c", 0, 0.4072, 0.25]], "relaxed_in": "r²SCAN", "starting_structure": "a calculated one from the Alexandria database"}, "ground_state": {"method": "r²SCAN", "program": "our DFT code", "energy_above_hull_meV_per_atom": 49, "magnetic_order": "none"}, "run_times": {"this_property": ["Our DFT code, r²SCAN single point with Bader charges (6 atoms, 756 k-points): 24 s on 4 vCPUs (Intel Xeon)."]}}